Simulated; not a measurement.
{"formula": "BaSi7N10", "space_group": "Pc", "property": "point defect", "of": {"defect": "N on Si's site", "site": ["Si", "2a", 0.4202, 0.0269, 0.3442]}, "method": {"name": "HSE06 supercell at one k-point, with the atoms held where r²SCAN left them after a search in PBEsol, and corrected for its size", "program": "VASP 6.6.1, with our DFT code for the band gap and the permittivities, and pydefect 0.10.1 for the correction", "known_error": "This sort of defect wasn't checked systematically, but donors' levels deeper than 0.1 eV were 0.3 eV from measured ones on average, and anion vacancies' 0.5 eV."}, "notes": ["Each charge's spin was chosen at a k-point that splits degenerate levels, and in PBEsol unless another came close there, so a higher one may be the true one. Only the nearest neighbours are listed, so longer bonds may be left out.", "The remaining notes are on the crystal's structure and ground state.", "The gap in r²SCAN is typically 20 to 30% too narrow, by our tests."], "caution": "Some of these results are doubtful; see the notes after them.", "values": {"host_band_gap_eV": 5.27, "stable_charges": [1, -1, -2, -3], "further_charges_may_be_stable": true, "transition_levels": [{"charges": "+1/-1", "above_valence_band_eV": 1.43, "below_conduction_band_eV": 3.84}, {"charges": "-1/-2", "above_valence_band_eV": 3.28, "below_conduction_band_eV": 2.0}, {"charges": "-2/-3", "above_valence_band_eV": 3.83, "below_conduction_band_eV": 1.45}]}, "structure": {"cell": {"a": 6.873, "b": 6.718, "c": 9.626, "beta": 106.22}, "sites": [["Ba", "2a", 0.0003, 0.0947, 0.0009], ["Si", "2a", 0.1103, 0.3759, 0.3648], ["Si", "2a", 0.2932, 0.3655, 0.6798], ["Si", "2a", 0.4202, 0.0269, 0.3442], ["Si", "2a", 0.476, 0.3713, 0.9851], ["Si", "2a", 0.603, 0.0276, 0.6563], ["Si", "2a", 0.6635, 0.3814, 0.2888], ["Si", "2a", 0.8508, 0.3939, 0.5996], ["N", "2a", 0.0718, 0.3885, 0.5407], ["N", "2a", 0.2154, 0.159, 0.3417], ["N", "2a", 0.2559, 0.4156, 0.8487], ["N", "2a", 0.3913, 0.1324, 0.6963], ["N", "2a", 0.4616, 0.4629, 0.1487], ["N", "2a", 0.5137, 0.1171, 0.0003], ["N", "2a", 0.6379, 0.1307, 0.307], ["N", "2a", 0.6744, 0.4996, 0.9486], ["N", "2a", 0.8009, 0.1678, 0.6546], ["N", "2a", 0.881, 0.4223, 0.2352]], "relaxed_in": "r²SCAN", "starting_structure": "a calculated one from the Materials Project"}, "ground_state": {"method": "r²SCAN", "program": "our DFT code", "energy_above_hull_meV_per_atom": 0, "magnetic_order": "none"}, "notes_on_the_results": {"notes": ["Charges from +1 to −3 were calculated, in a supercell of 72 atoms whose images lie 9.6 Å apart. There, at one mean-value k-point, away from Γ, VASP relaxed 26 defect structures with PBEsol, and then, with r²SCAN, the best at each charge that the defect held. A relaxation stops, often at its first step in the second functional, once it is predicted to gain under 4 meV more in the first or 8 meV in the second, and that gain is counted. One that runs out of steps may have up to 50 meV left. The size correction (after Kumagai and Oba) uses a static permittivity of 10.6 to 13.8 by axis. Of three sites it is on the one that is lowest at a charge of +1, by 0.33 and 0.68 eV in PBEsol. Its other charges were started only there, and on another site its levels may differ. Of the seven sites that Si has, only three were calculated.", "VASP then ran HSE06 on five of the defect's structures and on the perfect cell, with the atoms held. Those are the states that were stable in r²SCAN or might become so, and the hybrid hasn't tested any other charge. The valence-band top is the perfect cell's highest level, moved by r²SCAN's step from its k-point to the true top, and the gap of 5.3 eV is HSE06's by our DFT code.", "As the Fermi level rises through the gap, the defect's charge seems to go from +1 to −1, then −2, then −3. (+1/−1) lies 1.43 eV above the valence-band top and 3.84 eV below the conduction-band bottom. It takes more than one electron at once, but there the charge 0 lies 0.01 eV higher, so near that a negative U isn't shown. (−1/−2) lies 3.28 eV above the valence-band top and 2.00 eV below the conduction-band bottom. (−2/−3) lies 3.83 eV above the valence-band top and 1.45 eV below the conduction-band bottom.", "Counting from the valence-band top, the study from r²SCAN's energies, in the same gap, has (+1/−1) at 1.45 eV; (−1/−2) at 3.31 eV; (−2/−3) at 3.77 eV.", "At a charge of +1, it has 3 N at 1.28 to 1.45 Å, where Si had 4 N at 1.66 to 1.78 Å (of which 1 N is now 2.58 Å away), and lies 0.5 Å off the site. At a charge of −1, it has 2 N at 1.30 to 1.38 Å, where Si had 4 N at 1.66 to 1.78 Å (of which 2 N are now 2.74 to 3.16 Å away), and lies 1.2 Å off the site. At a charge of −2, with one unpaired electron and 86% of the atoms' spin on two N, it has 2 N at 1.37 to 1.49 Å, where Si had 4 N at 1.66 to 1.78 Å (of which 2 N are now 3.06 to 3.53 Å away), and lies 1.5 Å off the site. At a charge of −3, with two unpaired electrons and 68% of the atoms' spin on one N, it has 1 N at 1.29 Å, where Si had 4 N at 1.66 to 1.78 Å (of which 3 N are now 2.67 to 3.43 Å away), and lies 1.3 Å off the site.", "At a charge of +1, HSE06 leaves a force of 1.7 eV/Å, net of any in the perfect cell, on an atom, so that state might gain up to some tenths of an eV by relaxing.", "The study in r²SCAN has these doubts, which the hybrid hasn't tested. A separate search, for the crystal's doping limits, found this defect lower, with a formation energy at the valence-band top of 6.16 eV at a charge of +2, 20.12 eV at −4, 24.42 eV at −5 and 36.36 eV at −7, though perhaps on another site. So a stable charge or a level may be missing or wrong here.", "HSE06 often makes so wide a gap too narrow, by a few tenths of an eV or, in the widest, by over 2 eV, so levels may lie further from one edge or both than is given, and one just inside the true gap may be missed."]}, "run_times": {"this_property": ["Our DFT code, r²SCAN single point (36 atoms, 24 k-points): 26 s on 4 vCPUs (AMD EPYC).", "Our DFT code, HSE06 single point with band energies (36 atoms, 12 k-points, bands at 1 k-point): 98 s on 16 vCPUs (AMD EPYC).", "Our DFT code, r²SCAN single point with band energies (36 atoms, 48 k-points, bands at 4 k-points): 15 s on 16 vCPUs (AMD EPYC).", "Our DFT code, r²SCAN DFPT Γ-point phonons, permittivity and Born charges with their ground state (36 atoms, 24 k-points, further k-points of its own for the field's response): 1.8 min on 16 vCPUs (AMD EPYC).", "pydefect, finite-size charge corrections, 32 runs: 2 to 3 s each on 4 vCPUs, summing to 90 s.", "Its runs, timed or not, include those on the perfect crystal, and the semilocal search for the defect's structures."]}}